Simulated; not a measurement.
{"formula": "Pd3Cu3Ag", "space_group": "P6_3/m", "property": "plasma frequency and Fermi velocity", "method": {"name": "r²SCAN", "program": "The DFT code and BoltzTraP2 26.3.1", "known_error": "In our tests on 28 metals, its plasma frequencies missed the measured ones by 13% in the median and were mostly too high, most of all in the magnets Fe and FeSn, at 1.7 and 2.6 times the measured."}, "notes": ["BoltzTraP2 interpolated the bands from 2394 irreducible k-points. The sums over the Fermi surface are at 300 K, without spin–orbit coupling. The plasma frequency is Drude's, unscreened. All electrons are taken to have one mean free path λ, which isn't calculated. Correlations that make electrons heavier are left out."], "structure": {"cell": {"a": 7.12, "c": 4.421}, "sites": [["Pd", "6h", 0.0315, 0.2407, 0.25], ["Cu", "6h", 0.4761, 0.3804, 0.25], ["Ag", "2c", "1/3", "2/3", 0.25]], "relaxed_in": "r²SCAN", "starting_structure": "a calculated one from the Alexandria database"}, "values": {"plasma_frequency_eV": 4.66, "rms_fermi_velocity_1e5_m_per_s": 4.81, "resistivity_times_mean_free_path_1e-16_ohm_m2": 13.0, "lowest_plasma_frequency_eV": 4.66, "highest_plasma_frequency_eV": 4.67, "resistivity_times_mean_free_path_along_best_axis_1e-16_ohm_m2": 11.4, "resistivity_times_mean_free_path_along_worst_axis_1e-16_ohm_m2": 14.0}, "ground_state": {"method": "r²SCAN", "program": "dft", "energy_above_hull_meV_per_atom": 71, "magnetic_order": "none"}, "notes_on_the_results": {"notes": ["The plasma frequency is 4.67 eV in the ab plane and 4.66 along c, with a root mean square of 4.66. On their own k-mesh, these sums have 0.50 states per eV and atom at the Fermi level.", "The resistivity times λ is 14.0 × 10⁻¹⁶ Ω m² in the ab plane and 11.4 along c, with a harmonic mean of 13.0."]}, "run_times": {"this_property": ["r²SCAN single point with band energies, 13 runs (14 atoms, 324 k-points): from 12 s (bands at 54 k-points) to 49 s (bands at 320 k-points) on 16 vCPUs (Intel Xeon), summing to 7.2 min.", "BoltzTraP2, band interpolation and Boltzmann transport, 5 runs (14 atoms): from 9 s (8 bands, 54 irreducible k-points) to 44 s (10 bands, 2,394 irreducible k-points) on 4 vCPUs (AMD EPYC), summing to 87 s.", "Together these used 2.0 vCPU-hours."]}}